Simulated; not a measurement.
{"step": "SiH3N(CH3)2* → N(CH3)2* + SiH3*", "covered_by": "iPr-dad*, 1 in the cell, or 0.6 a nm²", "abbreviations": {"iPr-dad": "1,4-diisopropyl-1,4-diazabutadiene, C8H16N2"}, "face": "CoSi(100)", "about": "Part of a network of reactions for the thermal atomic layer deposition of CoSi on itself. The slab was cut from the crystal at rev-vdW-DF2's lattice (a = 4.419 Å), and is 7.5 Å thick, with its lowest 50% of atoms held and Co and Si outermost. In rev-vdW-DF2 it had the lowest surface energy, by only 1 to 3%, of 29 endings of 6 low-index faces that aren't polar, each in its smallest cell, at chemical potentials midway between those of the film's equilibria with its two neighbouring solids. In rev-vdW-DF2's tests of this slab with Cl, CO and an adatom, a finer k-mesh than the energies' moved an energy of adsorption by up to 0.008 eV (0.5%), a wider cell (where the site was the same) by 0.005 eV (0.3%), and more held layers by 0.01 eV (0.7%), where the percentages are of those energies' mean size. The clean slab has no moment in rev-vdW-DF2, but r²SCAN+rVV10 has a magnetic state that is 20 meV an atom lower, which isn't used.", "method": "Plane-wave PAW DFT in our DFT code. rev-vdW-DF2 made the structures and vibrations, from starts that learned potentials proposed, and r²SCAN+rVV10, optB88-vdW and RPBE are single points on those structures. optB88-vdW is close kin to rev-vdW-DF2, so their agreement shows little. RPBE has no dispersion, so it binds large fragments too weakly, to the slab and to each other. A star marks what is adsorbed. Energies are electronic, with no zero-point energy unless they say so. PET-MAD ran with D3 dispersion. The slab is Co64Si64, with its lowest 64 atoms held, in a cell of 1.56 nm² by 25 Å, with a dipole correction. Its k-mesh is 2×2 shifted for structures and 2×2 shifted for energies, which are extrapolated from a Gaussian smearing of 0.2 eV. Each energy had a search for lower electronic states. rev-vdW-DF2's also tested for a magnet, and the other methods have spin only where it found one. In a bond or a structure the slab's atoms are marked (s) and the layer's (l), and z is from the slab's highest atom under the layer alone. Atoms count as bonded within 1.22 times the sum of their covalent radii plus 0.1 Å, and hollows of different stacking aren't told apart. Wavenumbers are with the slab held still, so by the reduced mass the stretch of a bond to one of its atoms is too low, by up to about half where that atom is much the lighter. The layer is held still too, so the stretch of a heavy atom's bond to one of its light atoms can be several times too low. The layer's copies are spectators, and whatever the equation names is added to them. Every structure has that same count, which stay whole on the slab but are arranged anew, and its energy is taken against the layer alone, as its own search arranged it, which needn't be the lowest way. What is added can squeeze the spectators into the rest of a small cell, which can cost more than on a wide face at this coverage. Only a metal atom that is added, bare or in a complex, may bond to spectators, and not if one of its ligands is their like. Any other bond to one counts as another species, and so as another step. Whether such a layer would form, or last at a process's temperature, isn't tested here. Each reactant and product is at its lowest found, in a cell of its own with the whole layer. But SiH3N(CH3)2* was sought by landing the free molecule, so a lower form may lie behind a barrier. A path may pass through such a form, and the values still count from the given one.", "the_layer_alone_in_rev-vdW-DF2": {"copies_by_their_bonds": {"C to 1 Co; C to 1 Co and 1 Si; N to 1 Co and 1 Si; N to 1 Si": 1}}, "search": "The learned potential PET-MAD began 18 scans and 40 guesses with the bonds half made, tried tops in 64 further arrangements of the spectators, and refined the lowest. DFT tried 3 of its lowest paths, and a lower one may exist. Moves between sites, of the spectators too, are taken to be faster than the step.", "known_errors": ["Against 15 barriers of small molecules on Ru, Rh, Ir and NiAl, derived from measurements (three are those of functionals that match molecular beams, one of them RPBE), the mean absolute error was 0.41 eV (46% of the mean size) in rev-vdW-DF2, 0.50 (55%) in r²SCAN+rVV10, 0.35 (39%) in optB88-vdW and 0.16 (18%) in RPBE. On average rev-vdW-DF2 put the 7 from the gas 0.56 eV (77%) too low, the 5 splittings on the surface 0.29 eV (31%) too low and the 3 recombinations 0.28 eV (22%) too high. In rev-vdW-DF2, 29 differences between them of over 0.2 eV (0.87 on average) were 58% off, and 86% had the right sign. So rev-vdW-DF2 missed our pass mark (0.2 eV and 25%, with differences under 50% off and 85% right in sign). RPBE met it. Trends between faces are barely tested. No measured case had a halogen, a precursor or a large ligand, or was on Mo or a silicide.", "That check is of clean faces. Among spectators only two values were checked, water's binding among O on Ru and CO's barrier to burning among O on Rh (with 0.44 of a layer, against the measured 0.5), and the mean absolute error was 0.18 eV (20% of the mean size) in rev-vdW-DF2, 0.33 (37%) in r²SCAN+rVV10, 0.18 (21%) in optB88-vdW and 0.27 (30%) in RPBE. These are too few for a pass.", "A lower arrangement may exist. A fragment that is no step's reactant has seldom had such a start.", "Of 161 random states and tops on covered faces, a search twice as long from another seed found one lower by over 0.1 eV for 29 (18%), by 1.12 eV at most, and only a higher one for 25. It found one for 1 of the 2 that had none.", "In 14 random cases with no spin in the narrower cells, VASP's r²SCAN+rVV10 gave the saddles' heights over their two ends within 0.008 eV of this program's on average (1.0% of their mean size), and 0.04 eV at worst."], "outcome": "On the lowest proposed path DFT couldn't converge this step's saddle, so the barrier is only an estimate, which may be too high or too low. The top is no stationary point: DFT relaxed it with its reacting coordinates held where PET-MAD's path was highest, and with springs on any other bond within the adsorbate that was about to part. ", "top_above_the_reactants_eV": {"clean": {"r²SCAN+rVV10": 1.12, "RPBE": 1.05}}, "top_above_the_free_molecule_eV": {"clean": {"r²SCAN+rVV10": -1.23, "optB88-vdW": -0.94, "RPBE": 0.24}}, "entrance": "PET-MAD pressed the molecule through the layer onto the slab and lifted it off in several ways, and DFT relaxed only the highest point of the lowest one or two, with the height of its centre held and springs that keep its bonds from stretching far, which can raise it. A point whose layer then moved by over 0.8 Å is passed over, so the easiest way in may be lower. It lay 4.3 Å from the slab, and at -0.23 eV against the free molecule in rev-vdW-DF2. So no clear barrier over the gas was seen, but the potential may hide one further in. The layer moved by up to 0.3 Å in that relaxation, so a point further in may lie higher.", "in_rev-vdW-DF2": {"apart": {"SiH3N(CH3)2*": "N to 1 Si; Si to 1 Co and 1 Si; H to 1 Co", "SiH3*": "Si to 2 Co and 2 Si; H to 1 Co"}, "at_the_top": {"bonds_to_the_slab_Å": {"N5–Co(s)": [1.89], "Si10–Co(s)": [2.31, 2.43], "Si10–Si(s)": [2.58], "H13–Co(s)": [1.57]}, "own_bonds_Å": {"C1–N5": 1.45, "N5–C6": 1.45, "Si10–H11": 1.51, "Si10–H12": 1.49, "Si10–H13": 1.76}, "bader_charge_e": -0.25, "bader_charges_e": {"C1": 0.33, "N5": -0.97, "C6": 0.33, "Si10": 1.76}, "work_function_eV": {"the_layer_alone": 3.91, "with_it": 3.99}, "moment_of_the_cell_μB": {"the_layer_alone": 0.19, "with_it": 0.5}, "wavenumbers_cm-1": "180i 78 89 117 163 207 220 247 275 282 312 432 454 514 592 745 904 919 985 1021 1041 1054 1145 1189 1372 1389 1406 1411 1423 1431 1665 2007 2139 2815 2844 2881 2900 2923 2982", "to_the_nearest_spectators_Å": ["H9–H(l) 2.54"], "structure_Å": "C1 0.00 0.00 2.57; H2 0.50 0.81 2.01; H3 -0.19 0.35 3.60; H4 0.72 -0.84 2.62; N5 -1.24 -0.38 1.93; C6 -2.06 -1.19 2.82; H7 -2.15 -0.72 3.82; H8 -3.07 -1.33 2.40; H9 -1.62 -2.20 2.96; Si10 -2.75 1.94 1.52; H11 -1.99 3.02 2.27; H12 -3.17 0.98 2.58; H13 -4.30 2.77 1.51; Co(s) -1.34 -0.73 0.08; Co(s) -1.96 1.80 -0.78; Si(s) -3.56 0.16 -0.15; Co(s) -4.40 2.42 -0.01; H(l) 0.26 -3.89 2.74"}}, "notes": ["Some of the clean face's values are from a cell of another width."], "doubts": ["Some of these results are doubtful; see the notes after them."], "notes_on_the_results": {"doubts": ["On PET-MAD 9 of 56 starts of SiH3N(CH3)2* broke up, so it may split where it reaches the slab, as most of those starts put it in a ready hole in the layer. Its state is only the lowest that stayed whole.", "In rev-vdW-DF2 2 of 5 starts of SiH3N(CH3)2* on the clean face didn't stay as they were. The lowest of those became SiH2N(CH3)2* + H*, 0.10 eV below the given state, which may be short-lived.", "On PET-MAD 37 of 112 starts of SiH3N(CH3)2* on the clean face broke up, so it may split as it lands. Its state is only the lowest that stayed whole.", "SiH3* has a moment, but r²SCAN+rVV10 would make the whole slab a magnet. So that method ran without spin, and its energy includes rev-vdW-DF2's change with spin, of -0.00 eV.", "The top has a moment, but r²SCAN+rVV10 would make the whole slab a magnet. So that method ran without spin, and its energy includes rev-vdW-DF2's change with spin, of -0.01 eV.", "The layer alone has a moment, but r²SCAN+rVV10 would make the whole slab a magnet. So that method ran without spin, and its energy includes rev-vdW-DF2's change with spin, of -0.00 eV."]}, "run_times": ["a search for a fragment's layers with the learned potential PET-MAD (284 atoms): 8,229 s on 16 vCPUs (AMD EPYC).", "anneals by molecular dynamics, and relaxations with a learned potential, and not DFT (154 atoms): 117 s on one shared H100.", "relaxations with a learned potential, and not DFT (154 atoms): 3 s on one shared H100.", "rev-vdW-DF2 relaxation of a slab in our DFT code, 5 runs (154 atoms): 309 to 691 s each on 16 vCPUs (AMD EPYC).", "rev-vdW-DF2 single point on a slab in our DFT code, with a search for lower electronic states, 5 runs (154 to 167 atoms): 54 to 3,763 s each on 16 vCPUs (AMD EPYC, Intel Xeon).", "a search for a fragment's poses with the learned potential PET-MAD (141 atoms): 1,476 s on 16 vCPUs (AMD EPYC).", "a search for a step's saddles with the learned potential PET-MAD, 2 runs (141 to 167 atoms): 2,631 to 2,743 s each on 16 vCPUs (AMD EPYC, Intel Xeon).", "a search for a fragment's poses among spectators with the learned potential PET-MAD (167 atoms): 1,510 s on 16 vCPUs (AMD EPYC).", "rev-vdW-DF2 search for a saddle and its ends in our DFT code, with the learned potential PET-MAD choosing the steps (167 atoms): 2,096 s on 16 vCPUs (AMD EPYC).", "r²SCAN+rVV10 single point on a slab in our DFT code, with a search for lower electronic states, 2 runs (154 to 167 atoms): 238 to 317 s each on 16 vCPUs (AMD EPYC, Intel Xeon).", "optB88-vdW single point on a slab in our DFT code, with a search for lower electronic states, 2 runs (154 to 167 atoms): 812 to 1,054 s each on 16 vCPUs (AMD EPYC, Intel Xeon).", "RPBE single point on a slab in our DFT code, with a search for lower electronic states, 2 runs (154 to 167 atoms): 504 to 1,480 s each on 16 vCPUs (AMD EPYC, Intel Xeon).", "rev-vdW-DF2 force constants of an adsorbate by finite differences in our DFT code, 3 runs (167 atoms): 576 to 1,611 s each on 16 vCPUs (AMD EPYC, Intel Xeon)."]}